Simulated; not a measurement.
{"formula": "PtSb2", "space_group": "Pa-3", "property": "the electronic and static permittivities, Born charges and optical vibrations at Γ", "method": {"name": "the dielectric response, starting from the crystal as relaxed in HSE06+D3", "program": "our DFT code", "as_run": ["Our DFT code calculated the response to a field and the vibrations at Γ by perturbation theory in HSE06+D3, for the relaxed crystal. The force constants come from a coarser k-mesh than usual, on which soft polar vibrations come out too soft."], "in_general": "Perturbation theory gives the electronic permittivity and, except in most magnets, the Born charges. Where it can't take the ground state's functional, another stands in. Harmonic vibrations give the ions' part. Against measurements, r²SCAN's electronic permittivity was typically 5% off (HSE06's 2%), at worst 31% high or 66% low, and the top frequency 3%. Across 120 crystals, r²SCAN's static permittivity was typically 4% off below 20, and 21% above. Our DFT code gives the electrons' response and force constants. A repeat uses VASP. Our own scripts take slopes where runs give only forces or Berry phases, impose symmetry and sum rules, find the modes, and apply Gonze and Lee's formulas."}, "caution": "Some of these results are doubtful; see the notes after them.", "values": {"electronic_permittivity": null, "static_permittivity": null, "refractive_index": null, "birefringence": null, "lowest_optical_vibration_at_Γ_in_cm⁻¹": null, "highest_vibration_at_Γ_without_the_longitudinal_shift_in_cm⁻¹": null, "highest_vibration_at_Γ_with_the_longitudinal_shift_in_cm⁻¹": null}, "structure": {"cell": {"a": 6.37}, "sites": [["Pt", "4a", 0, 0, 0], ["Sb", "8c", 0.3751, 0.3751, 0.3751]], "relaxed_in": "HSE06+D3", "starting_structure": "a measured one from the Crystallography Open Database"}, "notes_on_the_results": {"notes": ["Our DFT code calculated the response to a field and the vibrations at Γ by perturbation theory in HSE06+D3, for the relaxed crystal. The force constants come from a coarser k-mesh than usual, on which soft polar vibrations come out too soft.", "This tool's values are printed only as calculated, and are too unsure to count as results. The response to a field didn't converge with the k-points of our usual mesh, and no finer one was run. Our DFT code puts the error of ε∞ at 8.4.", "Electronic permittivity ε∞, with the ions held: 25.64. Well below the gap and above the vibrations, the mean gives a refractive index of 5.064.", "Born charges in e, as means over directions: Pt −4.83 (principal values −5.98, −4.25 and −4.25), Sb +2.41.", "Static permittivity, with the ions free and the cell held: 31.4. Of the 5.81 that the ions add to the mean, 1.81 comes from the vibration at 214 cm⁻¹ (kinetic energy 60% Sb and 40% Pt), 1.47 from that at 153 cm⁻¹ (89% Pt and 11% Sb) and 1.07 from that at 83 cm⁻¹ (62% Sb and 38% Pt). The polar vibrations' mean frequency, weighted by what each adds and taken over inverse squares, is 136 cm⁻¹.", "Optical vibrations at Γ, without the longitudinal shift, in cm⁻¹: 81, 83* (×3), 96 (×2), 129* (×3), 147, 153* (×3), 158 (×2), 167 (×3), 200 (×3), 203* (×3), 204, 213 (×2), 214* (×3), 219 (×3). Those marked * are infrared-active. The lowest one's kinetic energy is 81% Sb and 19% Pt, and the highest one's 100% Sb. With the field that a long polar wave brings, the highest frequency in any direction is 224 cm⁻¹, and that vibration's kinetic energy is 53% Sb and 47% Pt."], "on_the_method": {"caveats": ["This tool's values are printed only as calculated, and are too unsure to count as results."]}}, "run_times": {"this_calculation": ["Our DFT code, HSE06+D3 DFPT Γ-point phonons with their ground state (12 atoms, 3×3×3 k-mesh): 4.7 min on 16 vCPUs (Intel Xeon).", "Our DFT code, HSE06 single point (12 atoms, 32 k-points): 65 s on 16 vCPUs (Intel Xeon).", "Our DFT code, HSE06 DFPT permittivity and Born charges with their ground state (12 atoms, 32 k-points, 144-point k-mesh for the field's response in a reduced basis, 2×2×2 k-mesh for the exact exchange in that response): 22 min on 32 vCPUs (Intel Xeon).", "Together these used 13 vCPU-hours."]}}